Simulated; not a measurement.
{"formula": "Mn6Co5Ir", "space_group": "Immm", "property": "magnetic ground state among collinear orders", "method": {"name": "r²SCAN", "program": "dft", "known_error": "On metals of V to Ni other than oxides and halides in our tests, it told rightly whether a magnet has a net moment or is an antiferromagnet in 82 of 96, made strong magnets' net moments 14% too large on average, and gave moments to 13 of 22 that have no magnetic order. Its competing phases and elements may have used any of our builds. Put on one zero, their energies agreed within 0.13 meV per atom in nine of ten, but about one magnetic run in fifty ended in another state."}, "notes": ["The moments are spins alone, and a site's is that within a sphere whose radius is about 0.4 of its atom's shortest bond.", "A label such as Mn1 counts that element's sites, in the structure's order.", "The values with spin–orbit coupling rest on a further run, with no atom moved and the spins started along c. All the others leave it out.", "The polarisation is averaged over about 0.1 eV.", "Moments that are too large can reverse the polarisation's sign, as they do in iron.", "r²SCAN puts the magnetic metals Cr, Fe and Co too low in energy beside many of their compounds, so one that has been made can seem unstable, most of all where that element is among its competing phases.", "In our tests r²SCAN made most magnetic metals' net moments too large, a few by over half. A weak moment can be several times too large, and even a large one may not be real.", "r²SCAN's large moments on Mn made several metals' volumes over 5% too large in our tests."], "caution": "Some of these results are doubtful; see the notes after them.", "values": {"magnetic_order": "ferromagnetic", "kind_of_order_is_decided_in_this_method": true, "net_moment_μB_per_formula_unit": 24.3, "magnetisation_T": 1.98, "site_moments_μB": {"Mn1": 3.08, "Mn2": 3.1, "Co1": 1.29, "Co2": 1.31, "Co3": 1.22, "Ir": 0.09}, "spin_polarisation_at_fermi_level_percent": 82, "with_spin_orbit": {"sizes_of_spin_moments_μB": {"Mn": 3.09, "Co": 1.28}, "net_spin_moment_μB_per_formula_unit": 24.31}, "without_it_on_the_same_k_points": {"sizes_of_spin_moments_μB": {"Mn": 3.09, "Co": 1.27}, "net_spin_moment_μB_per_formula_unit": 24.28}, "list_of_orders": [{"order": "parallel spins", "energy_meV_per_magnetic_atom": 0}, {"order": "spins opposed in all of the Co3–Mn2 pairs at 2.45 Å, none of the Co1–Mn1 pairs at 2.46 Å, none of the Co2–Mn1 pairs at 2.46 Å and 1/3 of the Co2–Mn2 pairs at 2.47 Å", "energy_meV_per_magnetic_atom": 43}, {"order": "spins opposed in none of the Co3–Mn2 pairs at 2.45 Å, half of the Co1–Mn1 pairs at 2.46 Å, none of the Co2–Mn1 pairs at 2.46 Å and 1/3 of the Co2–Mn2 pairs at 2.47 Å", "energy_meV_per_magnetic_atom": 73}]}, "structure": {"cell": {"a": 4.073, "b": 5.76, "c": 12.207}, "sites": [["Mn", "4g", 0, 0.2391, 0], ["Mn", "8l", 0, 0.255, 0.3295], ["Co", "2b", 0, 0.5, 0.5], ["Co", "4i", 0, 0, 0.1673], ["Co", "4j", 0.5, 0, 0.3349], ["Ir", "2c", 0.5, 0.5, 0]], "relaxed_in": "r²SCAN", "starting_structure": "a calculated one from the Alexandria database"}, "ground_state": {"method": "r²SCAN", "program": "dft", "energy_above_hull_meV_per_atom": 64}, "notes_on_the_results": {"notes": ["By their coarse meshes of k-points, the list's energies can be several meV off.", "This is the lowest state found from 35 collinear starts. The list's distances and energies, per Mn or Co atom, are from rougher runs with fewer k-points, on the structure relaxed from parallel spins. With the two compared states relaxed and with the full k-points, the best other state lies 28 meV per Mn or Co atom higher. The list leaves out further states, from +112 up.", "The best other state, which lay at +43 meV per Mn or Co atom in the rougher runs, has relaxed into a structure that differs from the ground state's by a strain of up to 3.4% and shifts of up to 0.04 Å. A start with parallel spins that is relaxed from there reaches no clearly lower form."]}}